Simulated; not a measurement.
{"formula": "V6Cr2Ga", "space_group": "C2/m", "property": "orbital make-up of the electronic states", "method": {"name": "r²SCAN, with Löwdin's projections of the states", "program": "our DFT code", "known_error": "In our tests on 61 crystals, our DFT code and VASP agreed within 0.05 eV on a centre and 1 point on a share nine times in ten, but another choice of orbitals often changes a share by 10 to 60% of itself, and typically moves a centre by 0.1 eV, or by 0.3 for an early metal's d and 0.7 for a metal's p."}, "notes": ["Our DFT code projects the states on free atoms' orbitals, made orthogonal by Löwdin's method, and our own script averages over energy, so counts and shares are approximate.", "A shell's centre is the mean energy of the middle 80% of its filled states, over all its element's atoms, and its marks are the means around their 10% and 90% points. Its count includes its share of the bonds, so a formally empty shell has one too.", "Energies are from the Fermi level, and states are counted down to −17 eV. A shell may have gaps between its marks, so its centre is a mean and needn't be a level. Weight in a distant band can pull a mark far out, and the centre too.", "Densities of states are of both spins, and are converged to about 5%, except beside narrow peaks and in dips. Those at the Fermi level are averaged over about 0.1 eV, so beside a steep edge they take in its tail.", "The rest of the states lies in shells that aren't named, such as most elements' outer s, or in no orbital, as between the atoms. Most metals' empty p shells aren't projected on, so their neighbours' counts and shares take in part of that weight.", "The remaining notes are on the crystal's structure and ground state.", "r²SCAN puts the magnetic metals Cr, Fe and Co too low in energy beside many of their compounds, so one that has been made can seem unstable, most of all where that element is among its competing phases.", "r²SCAN can give a metal moments that are too large, or that the real one lacks, and can choose the wrong order."], "values": {"filled_shells": {"V 3d": {"electrons_per_atom": 3.9, "centre_eV": -1.55, "lower_mark_eV": -3.2, "upper_mark_eV": -0.4}, "Cr 3d": {"electrons_per_atom": 5.2, "centre_eV": -1.82, "lower_mark_eV": -3.2, "upper_mark_eV": -0.6}, "Ga 4s": {"electrons_per_atom": 1.2, "centre_eV": -7.3, "lower_mark_eV": -8.4, "upper_mark_eV": -3.4}, "Ga 4p": {"electrons_per_atom": 2.8, "centre_eV": -3.03, "lower_mark_eV": -5.0, "upper_mark_eV": -0.7}}, "states_at_the_fermi_level_per_eV_per_atom": 0.88, "mean_states_per_eV_per_atom_in_ranges_from_the_fermi_level": {"−1.5 to 0 eV": 1.36, "−0.3 to 0 eV": 0.82, "0 to 0.3 eV": 0.9, "0 to 1.5 eV": 0.75}, "shares_at_the_fermi_level_percent": {"V 3d": 64, "Cr 3d": 18, "Ga 4p": 5, "Ga 4s": 1, "the rest": 13}, "states_at_the_fermi_level_per_eV_per_atom_of_its_element": {"V 3d": 0.84, "Cr 3d": 0.69, "Ga 4s": 0.055, "Ga 4p": 0.39}}, "structure": {"cell": {"a": 12.258, "b": 4.199, "c": 4.996, "beta": 111.1}, "sites": [["V", "4i", 0.2255, 0, 0.106], ["V", "4i", 0.3361, 0, 0.6711], ["V", "4i", 0.4399, 0, 0.2329], ["Cr", "4i", 0.1142, 0, 0.5632], ["Ga", "2a", 0, 0, 0]], "relaxed_in": "r²SCAN", "starting_structure": "a calculated one from the Alexandria database"}, "ground_state": {"method": "r²SCAN", "program": "our DFT code", "energy_above_hull_meV_per_atom": 96, "magnetic_order": "antiferromagnetic"}, "notes_on_the_results": {"notes": ["Within 1.5 eV of the Fermi level the density of states, per eV and atom and averaged over about 0.1 eV, is highest (1.65) at −1.10 eV. Within 1.5 eV of the Fermi level it is lowest (0.54) at +1.20 eV."]}, "run_times": {"this_property": ["Our DFT code, r²SCAN single point with density of states (18 atoms, 189 k-points, 1,248-point k-mesh for the density of states, spin-polarised): 1.9 min on 16 vCPUs (AMD EPYC)."]}}